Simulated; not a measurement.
{"material": "amorphous In₇₈Ga₁₆Zn₆ oxide", "family": "amorphous oxide semiconductors", "design": {"base": "In", "second": "Zn", "second_percent": 6, "third": "Ga", "third_percent": 16, "fourth": null, "fourth_percent": 0}, "nominal_atomic_percent": {"Ga": 6.48, "In": 31.58, "O": 59.51, "Zn": 2.43}, "method": "The learned potential PET-MAD-S 1.6 cooled 6 melts of about 100 atoms (starting temperature 3000 to 3700 K) at 72 to 200 K/ps, with its pressure corrected to DFT's, to 45% of their starting temperature, and then to 300 K in a few ps. r²SCAN+rVV10 then relaxed each glass's atoms and volume at 0 K. Springs kept the hot anions from pairing. So fast a quench leaves more disorder than a real glass has, and the composition may really crystallise or unmix. VASP then calculated the cells in r²SCAN+rVV10 at one k-point, without spin. A cell counts as relaxed if no force is over 0.15 eV/Å. A learned potential proposes how the ions follow a strain or a field, and directions in which it slides are pinned. That can leave one cell's modulus a fifth too high. The moduli are Voigt's averages, an upper bound. Neighbours are counted within 1.32 times the cation's usual distance to its three nearest anions, and their means are over the cations. The mean bond length averages each kind of bond's median. The formation energy is from the elements' crystals and molecules, whose runs had their own cutoff and k-meshes, with no correction. The electrons' responses are plain r²SCAN's. ε∞ is from our DFT code, by perturbation theory on a 3×3×3 mesh, with the cells as VASP had relaxed them. The ions' part of κ is VASP's, with Born charges from a finite field at one k-point. The spectrum is VASP's, of independent electrons on a 3×3×3 mesh, with the empty bands raised by HSE06's shift. Tauc's line is fitted where α is 30,000 to 200,000 per cm, and no gap is given where it ends well below the cells' lowest transitions. The index is at 633 nm, from our DFT code's ε∞, with that spectrum's dispersion.", "check_against_measurements": {"summary": "Against measurements on dense films and bulk glasses of oxides and oxynitrides, this method's mean error, and its root-mean-square error in a change, were: density 1% low and 5% (45 cases); Young's modulus 18% low and 21% (29 cases); index 1% high and 3% (34 cases); dielectric constant κ 3% low and 37% (76 cases); Tauc gap 13% low and 23% (31 cases, and 1 with no value). Over amorphous materials of all sorts, they were 1% high and 2% for 50 bond lengths, and 1% high and 13% for 53 coordination numbers. No formation energy or thermal conductivity was compared. Those cases had ε∞ from VASP's finite field at one k-point, so the index and κ with our DFT code's ε∞ haven't been compared with measurements.", "properties": {"density": {"bar": "met", "least_change_taken_as_resolved": "12%"}, "Young's modulus": {"bar": "missed, with an error in a change of 21% (23% among films), against a bar of 11% and 64% for predicting no change", "least_change_taken_as_resolved": "26%"}, "refractive index": {"bar": "missed, with an error in a change of 4.1% among films, against a bar of 3.5% and 19% for predicting no change", "least_change_taken_as_resolved": "7%"}, "dielectric constant κ": {"bar": "missed, with an error in a change of 37% (45% among films), against a bar of 15% and 90% for predicting no change", "least_change_taken_as_resolved": "57%"}, "mean bond length": {"bar": "missed, with an error in a change of 2.7% among films, against a bar of 2% and 22% for predicting no change", "least_change_taken_as_resolved": "4%"}, "mean coordination number": {"bar": "missed, with an error in a change of 13% (15% among films), against a bar of 10% and 69% for predicting no change", "least_change_taken_as_resolved": "17%"}}}, "density_g_per_cm3": {"mean": 6.553, "standard_error": 0.042, "cells": 6}, "youngs_modulus_gpa": {"mean": 107.62, "standard_error": 2.555, "cells": 6}, "refractive_index": {"mean": 2.156, "standard_error": 0.001, "cells": 4}, "static_dielectric_constant": {"mean": 15.934, "standard_error": 1.024, "cells": 4}, "mean_coordination": {"mean": 5.364, "standard_error": 0.053, "cells": 6}, "mean_bond_length_angstrom": {"mean": 2.111, "standard_error": 0.004, "cells": 6}, "formation_energy_ev_per_atom": {"mean": -1.805, "standard_error": 0.007, "cells": 6}, "reuss_lower_bound_on_youngs_modulus_gpa": 98.559, "neighbours": {"Ga": {"O": {"number": 4.538, "median_distance_angstrom": 1.888}}, "In": {"O": {"number": 5.608, "median_distance_angstrom": 2.154}}, "O": {"Ga": {"number": 0.497, "median_distance_angstrom": 1.888}, "In": {"number": 2.978, "median_distance_angstrom": 2.154}, "Zn": {"number": 0.171, "median_distance_angstrom": 2.002}}, "Zn": {"O": {"number": 4.357, "median_distance_angstrom": 2.002}}}, "notes_on_the_results": {"remarks": ["1 of the 6 melts showed Bragg peaks at first, and ended amorphous only when cooled again, faster.", "HSE06's highest filled and lowest empty levels at Γ, which may be a defect's, lie 2.30, 2.35, 2.35, 2.09 eV apart in the cells. It puts the six levels on each side of the gap 1.10 eV further apart, on average, than r²SCAN does.", "No Tauc gap is given, since the fitted line ends below the cells' lowest transitions.", "The cells' own indices are 2.155, 2.155, 2.158, 2.154, and those cells' mean density is 6.546 g/cm³."]}, "run_times": ["r²SCAN response to a field in our DFT code, 4 runs (99 to 101 atoms): 27 to 30 s each on one H100."]}